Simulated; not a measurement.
{"material": "amorphous Hf₆₂Si₃₈ oxynitride with 41% N", "nominal_atomic_percent": {"Hf": 23.31, "N": 25.59, "O": 36.82, "Si": 14.29}, "how_its_cells_were_made": "The learned potential PET-MAD-S 1.6 cooled 6 melts of about 100 atoms (starting temperature 4100 to 4500 K) at 89 to 99 K/ps, with its pressure corrected to DFT's, to 45% of their starting temperature, and then to 300 K in a few ps. VASP, in r²SCAN+rVV10 without spin, then relaxed each glass's atoms and volume at 0 K. Springs kept the hot anions from pairing. So fast a quench leaves more disorder than a real glass has, and the composition may really crystallise or unmix.", "cell": "Number 4 of 6. One cell's values scatter about the glass's.", "atoms_in_the_cell": {"Hf": 22, "N": 24, "O": 36, "Si": 14}, "structure": {"method": "A learned potential's quench, last relaxed in r²SCAN+rVV10 by our DFT code.", "cubic_cell_side_angstrom": 10.627, "positions_angstrom": {"Hf": [[7.06, 3.92, 9.74], [8.45, 8.25, 4.31], [1.53, 5.05, 1.21], [2.71, 9.14, 6.71], [7.84, 9.79, 1.47], [7.57, 1.02, 8.53], [4.52, 9.43, 3.29], [1.88, 7.52, 3.48], [10.59, 10.37, 3.12], [2.79, 1.83, 1.96], [5.02, 10.46, 0.24], [9.9, 6.98, 1.62], [7.98, 6.1, 7.22], [5.55, 7.29, 8.82], [6.23, 7.05, 1.76], [10.44, 10.53, 7.19], [1.95, 1.77, 5.1], [2.45, 8.12, 0.14], [9.54, 2.84, 5.88], [9.17, 2.24, 1.12], [4.95, 6.98, 5.61], [4.97, 3.89, 7.08]], "N": [[5.89, 9.13, 1.71], [1.3, 6.32, 5.34], [5.83, 5.78, 7.2], [3.38, 2.58, 3.75], [8.54, 9.77, 6.14], [2.88, 4.06, 6.17], [8.48, 10.2, 3.47], [5.15, 5.15, 1.79], [9.92, 0.34, 1.13], [10.57, 8.37, 3.41], [3.26, 8.54, 4.83], [0.72, 3.57, 4.59], [6.53, 8.15, 5.33], [3.58, 2.91, 8.4], [1.29, 7.09, 1.5], [3.15, 3.6, 0.55], [5.48, 2.24, 0.08], [10.45, 0.71, 5.1], [6.12, 0.01, 7.15], [8.03, 7.47, 2.49], [10.32, 5.16, 2.4], [2.62, 5.37, 3.32], [7.18, 8.06, 7.99], [5.05, 4.77, 4.65]], "O": [[5.91, 2.69, 3.04], [9.55, 10.34, 9.04], [0.08, 5.64, 10.37], [9.27, 8.62, 0.36], [1.03, 2.4, 6.97], [4.3, 8.81, 9.94], [5.52, 0.07, 4.47], [6.5, 2.8, 8.11], [4.17, 7.91, 7.32], [9.2, 1.6, 7.45], [1.4, 4.56, 8.51], [7.43, 1.25, 1.64], [1.13, 9.55, 10.42], [7.96, 1.81, 5.19], [4.83, 7.07, 3.42], [1.75, 7.25, 8.99], [1.72, 0.71, 3.27], [10.31, 6.38, 7.73], [5.18, 4.86, 9.64], [9.24, 7.0, 5.69], [1.67, 10.52, 7.69], [6.94, 10.46, 10.16], [6.5, 6.91, 10.52], [2.98, 8.8, 2.09], [8.56, 4.44, 6.24], [3.22, 1.04, 10.5], [4.27, 0.46, 2.08], [7.48, 3.7, 1.14], [3.5, 0.5, 6.04], [8.16, 5.28, 8.97], [5.31, 2.35, 5.69], [9.33, 2.65, 3.12], [3.24, 6.15, 0.22], [0.65, 8.59, 6.53], [8.47, 2.36, 9.85], [0.84, 2.97, 1.77]], "Si": [[3.85, 2.48, 10.03], [10.58, 3.68, 3.08], [8.65, 0.39, 4.96], [0.15, 7.05, 6.27], [5.16, 0.66, 5.9], [4.34, 5.45, 3.24], [0.75, 5.99, 8.93], [1.92, 4.82, 4.9], [4.91, 3.1, 4.22], [7.01, 9.17, 6.71], [6.37, 2.51, 1.53], [4.27, 4.92, 0.39], [10.21, 9.88, 10.46], [2.15, 3.45, 7.6]]}}, "density": {"method": "The volume that VASP's r²SCAN+rVV10 gave after the learned potential's quench.", "known_error": "It was 4% from the measured density (root mean square) in 45 oxide glasses and dense films.", "g_per_cm3": 7.24}, "thermal_conductivity": {"method": "Calculated by the harmonic theory of Allen and Feldman, in r²SCAN+rVV10 without spin, by our plane-wave PAW DFT code. That relaxed the cell's atoms again at its volume, to 0.003 eV/Å, and found its force constants by perturbation theory, at 500 eV and Γ. They were interpolated to 4×4×4 wavevectors, with the long-ranged forces of the Born charges. A mode's diffusivity sums its couplings to the others by the heat flux, and we gave that sum's delta function a Gaussian's standard deviation of 1.4 meV, which is four spacings of the lower half of the modes. The modes have Bose–Einstein statistics, and the structure is frozen at every temperature. Anharmonicity, the long free paths of sound waves, any electrons' heat and a film's interfaces are left out.", "known_error": "It usually reads low, and it failed its check on films. For about 55 bulk oxide glasses at room temperature, it gave a median 0.8 of the measured value, and 0.65 to 1.1 for eight in ten. About a quarter of those were measured as diffusivities, which we multiplied by our own heat capacities. For 19 oxide and nitride films the median was 0.8 too, but that range was 0.5 to 1.6, and it predicted the changes between one laboratory's films no better than assuming none. In–Zn and In–Ga–Zn oxides read 0.45 to 0.75, and no oxide of Hf or Zr could be checked. Other temperatures are nearly unchecked, and the cold values can be much lower still, as Si₃N₄'s was at 100 K.", "at_300_k_w_per_m_k": 0.68, "along_x_y_and_z_at_300_k_w_per_m_k": [0.603, 0.694, 0.743], "by_temperature_w_per_m_k": {"100 K": 0.332, "150 K": 0.452, "200 K": 0.549, "250 K": 0.623, "300 K": 0.68, "400 K": 0.756, "500 K": 0.802, "600 K": 0.83}}, "dielectric_response": {"method": "Perturbation theory in r²SCAN+rVV10 by our DFT code, on a shifted 2×2×2 mesh, with the ions' part from the harmonic modes at Γ. One soft mode can dominate that part in a cell.", "known_error": "These weren't themselves checked against measurements. In 356 oxide cells both constants were a median 2% above those of a method in VASP, whose static constant erred by about 25% against measured oxides. That one was 1.6 to 1.8 times too high for five of nine films with much La or Zr, and only 0.4 to 0.6 of the four highest measured constants, those of Nb₂O₅, SrTa₂O₆, LaLuO₃ and a bismuth borate.", "electronic_dielectric_constant": 4.53, "static_dielectric_constant": 17.6, "mean_born_charges_e": {"Hf": 4.73, "N": -2.79, "O": -2.34, "Si": 3.37}}, "run_times": ["r²SCAN+rVV10 relaxation, perturbation theory with a field and Allen–Feldman sums in our DFT code (96 atoms): 744 s on 16 vCPUs (AMD EPYC)."]}